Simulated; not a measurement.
{"formula": "Cs2CePu2Se6", "space_group": "C2/m", "property": "a calculation that gave no result", "of": {"calculation": "an absorption spectrum", "settings": {"gap": "HSE06", "wavelength": 589, "thickness": 500}}, "method": {"name": "an absorption spectrum, for the crystal as relaxed in r²SCAN+rVV10", "program": "dft"}, "notes": ["The remaining notes are on the crystal's structure and ground state.", "r²SCAN leaves the 4f electron of trivalent Ce at the Fermi level, which can make an insulator a metal. A partly filled 4f shell has several states in r²SCAN, and a calculation can end in one that is up to 0.1 eV per atom above the lowest.", "A partly filled 5f shell has several states in r²SCAN, and a calculation can end in one that is up to 0.1 eV per atom above the lowest, with another gap and another ranking of the magnetic orders.", "The ground state's two gaps alone don't show whether spin–orbit coupling has inverted the bands.", "Beside the open 4f shell of trivalent Ce, Eu or Yb, the gap in r²SCAN+rVV10 usually opens at the 4f levels, and was 4 to 8 times too narrow in our tests on five oxides.", "With spin–orbit coupling a gap in r²SCAN+rVV10 is usually too narrow, unless the bands are inverted, so it needn't be nearer the real one than the gap without.", "r²SCAN+rVV10 can choose the wrong magnetic order, or give one to a crystal that really has none."], "caution": "The crystal's structure or ground state is in some doubt; see the notes after the results.", "structure": {"cell": {"a": 7.345, "b": 12.799, "c": 8.782, "beta": 106.36}, "sites": [["Cs", "4g", 0, 0.1675, 0], ["Ce", "2c", 0, 0, 0.5], ["Pu", "4h", 0, 0.3337, 0.5], ["Se", "4i", 0.2687, 0, 0.3159], ["Se", "8j", 0.2262, 0.1651, 0.6835]], "relaxed_in": "r²SCAN+rVV10", "starting_structure": "a calculated one from the Alexandria database"}, "ground_state": {"method": "r²SCAN+rVV10", "program": "dft", "energy_above_hull_meV_per_atom": 19, "magnetic_order": "ferromagnetic", "kind_of_order_is_decided_in_this_method": false}, "notes_on_the_results": {"notes": ["The electrons settled in another state when the spectrum was calculated.", "The remaining notes are on the crystal's structure and ground state.", "The ground state's moments on plutonium are the spins alone, without the orbital moments that spin–orbit coupling brings. The real moments on plutonium, and their order, may be quite different, or they may vanish.", "The magnetic order is undecided, since the states that were compared may fill their orbitals differently."]}, "run_times": {"this_calculation": ["r²SCAN+rVV10 single point with independent-particle optics (11 atoms, 245 k-points, 1 k-point for the optics, 52 empty bands, spin-polarised): 7.4 min on 32 vCPUs (Intel Xeon)."]}}